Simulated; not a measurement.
{"formula": "YIrF6", "space_group": "R-3", "property": "point defect", "of": {"defect": "Ca on Y's site"}, "method": {"name": "r²SCAN supercell at one k-point, searched from several starting structures in PBEsol, corrected for its size, and set against HSE06's band edges", "program": "VASP 6.6.1, with our DFT code for the band edges and the permittivity, and pydefect 0.10.1 for the correction", "known_error": "Twenty-four acceptors' levels were 0.26 eV from measured ones on average, and mostly too deep; formation energies were 0.5 eV off for Schottky and Frenkel pairs, nearly all in halides, and a like calculation of neutral oxygen vacancies was 0.8 eV off."}, "notes": ["Charges from +1 to −1 were calculated, in a supercell of 48 atoms whose images lie 9.5 Å apart. There, at one mean-value k-point, away from Γ, VASP relaxed eight defect structures with PBEsol, and then, with r²SCAN, the best at each charge that the defect held. A relaxation stops, often at its first step in the second functional, once it is predicted to gain under 4 meV more in the first or 8 meV in the second, and that gain is counted. One that runs out of steps may have up to 50 meV left. The size correction (after Kumagai and Oba) uses a static permittivity of 5.2 to 5.7 by axis.", "The band edges are HSE06's, by our DFT code, 4.5 eV apart. Aligned by the mean electrostatic potential, HSE06's valence-band top lies 1.02 eV below r²SCAN's, and its conduction-band bottom 0.69 eV above r²SCAN's, whose gap is 2.79 eV with the supercell's settings. These values leave out spin–orbit coupling, which narrows the ground state's gap by 0.36 eV. Unless it is said below, a deep level stays put while those edges move, so its depth changes by that edge's shift.", "Only the nearest neighbours are listed, so longer bonds may be left out.", "The remaining notes are on the crystal's structure and ground state.", "In our tests on compounds of Rh, Ir, Pd, Pt or Au with oxygen or a halogen, the gap in r²SCAN was typically 30 to 50% narrower than HSE06's, which may itself be too wide.", "With spin–orbit coupling a gap in r²SCAN is usually too narrow, so it needn't be nearer the real one than the gap without."], "caution": "Some of these results are doubtful; see the notes after them.", "values": {"stable_charges": null, "transition_levels": null, "formation_energy_with_fermi_level_at_valence_band_top_eV": null, "formation_energy_with_fermi_level_in_mid_gap_eV": null}, "structure": {"cell": {"a": 5.279, "c": 14.838}, "sites": [["Y", "3a", 0, 0, 0], ["Ir", "3b", 0, 0, 0.5], ["F", "18f", 0.0193, 0.3719, 0.2474]], "relaxed_in": "r²SCAN", "starting_structure": "a calculated one from the Alexandria database"}, "ground_state": {"method": "r²SCAN", "program": "our DFT code", "energy_above_hull_meV_per_atom": 73, "magnetic_order": "none"}, "notes_on_the_results": {"notes": ["The defect's levels aren't settled, since at a charge of +1 a run didn't finish or didn't settle.", "The study goes on without counting those runs of the defect, so none of the numbers below is settled. That leaves no calculated state at a charge of +1, though one there may be stable. It may lie far lower, so any formation energy below may be far too high, and any charge beyond those that were calculated is a guess. As the Fermi level rises through the gap, the defect's charge goes from 0 to −1. (0/−1) lies 1.95 eV above the valence-band top and 2.55 eV below the conduction-band bottom: its hole traps itself on a single Ir (one with 6 F neighbours). That comes from the closed shell's own orbital, counted from the band edge, which avoids the self-interaction that spreads such a carrier. This level moves with that edge, so HSE06's shift is no part of its depth.", "At a charge of −1, it has 6 F at 2.24 Å, where Y had 6 F at 2.18 Å. At a charge of 0 the defect has the trapped hole. 79% of its orbital is on one Ir, with 7% on one F nearby. The Ir's 6 bonds to F, of 1.99 to 2.03 Å, shorten by between 0.03 and 0.10 Å.", "Formation energy, not settled: −1.02 eV with the Fermi level in mid-gap (−0.72 eV at the valence-band top and −3.27 eV at the conduction-band bottom), under the conditions of growth that favour the defect most, with chemical potentials, counted from the elements at 0 K, of −8.78 eV for Ca and −11.77 eV for Y, in equilibrium with elemental Ir, solid YF₃ from the Materials Project, solid YIrF₇ (structure by analogy) and solid CaIrF₆ (structure by analogy). Where the energy is below zero, the defect would form until it had moved the Fermi level. These energies put the crystal 73 meV per atom above its competing phases of other formulas, so it is taken as level with them, which narrows the chemical potentials' range or fixes them.", "At a charge of 0 the defect can capture an electron from the conduction-band bottom, which frees 2.55 eV. Its luminescence isn't settled, since its levels aren't, so these numbers are only for information. The atoms then move, by 2.4 amu^½ Å in mass-weighted distance, and give 1.15 eV to phonons, so the emission peaks at 1.39 eV. Of that relaxation, 0.43 eV is the correction for the cell's size, mostly for the ions' polarisation beyond it. The motion and its forces are only those within the cell. By the forces that set off that motion, the phonons' mean energy is 73 meV, and so the Huang–Rhys factor is 16. That makes the band 0.68 eV wide at half its height in the cold, and 0.72 eV at 300 K. The two states' parabolas cross 0.42 eV up, which is the classical barrier to capture without light. Any error in HSE06's gap passes into these energies.", "At a charge of +1 at least one starting structure didn't settle, or rearranged the whole cell, and is left out."]}, "run_times": {"this_property": ["Our DFT code, r²SCAN single point (8 atoms, 98 k-points): 5 s on 4 vCPUs (AMD EPYC).", "Our DFT code, HSE06 single point with band energies (8 atoms, 98 k-points, bands at 3 k-points): 31 s on 16 vCPUs (AMD EPYC).", "Our DFT code, r²SCAN single point with band energies (8 atoms, 196 k-points, bands at 4 k-points): 7 s on 4 vCPUs (AMD EPYC).", "Our DFT code, r²SCAN DFPT Γ-point phonons, permittivity and Born charges with their ground state (8 atoms, 5×5×5 k-mesh, further k-points of its own for the field's response): 17 s on 16 vCPUs (AMD EPYC).", "pydefect, finite-size charge corrections, 11 runs: 2 to 4 s each on 4 vCPUs (AMD EPYC), summing to 31 s.", "Its runs, timed or not, include those on the perfect crystal, and any on an element, but not those behind its hull of competing phases."]}}